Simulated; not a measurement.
{"formula": "Na2ZnNiF6", "space_group": "P2_1/c", "property": "band gap", "method": {"name": "HSE06, without phonons or spin–orbit coupling", "program": "dft", "known_error": "In our tests on 44 magnetic insulators of 3d metals, HSE06 missed the measured gap, mostly an edge of absorption, by 0.7 eV on average, and was usually too wide."}, "notes": ["Excitations within a partly filled d shell can absorb light far below this gap.", "Coordinates of k are in the reciprocal axes of the conventional cell.", "The remaining notes are on the crystal's structure and ground state.", "r²SCAN+U can choose the wrong magnetic order, or give one to a crystal that really has none."], "structure": {"cell": {"a": 5.346, "b": 5.561, "c": 9.355, "beta": 124.76}, "sites": [["Na", "4e", 0.2679, 0.0614, 0.7501], ["Zn", "2a", 0, 0, 0], ["Ni", "2d", 0.5, 0, 0.5], ["F", "4e", 0.1442, 0.0374, 0.2513], ["F", "4e", 0.2524, 0.6989, 0.0555], ["F", "4e", 0.3616, 0.201, 0.056]], "relaxed_in": "r²SCAN+U (U = 2.4 eV on Ni)", "starting_structure": "a calculated one from the Alexandria database"}, "values": {"band_gap_eV": 6.22, "gap_type": "indirect, but nearly direct", "valence_top_at": "zone-boundary point k = (0.5, 0.5, −0.5)", "conduction_bottom_at": "Γ", "least_direct_gap_eV": 6.23, "least_direct_gap_at": "Γ", "sizes_of_the_largest_moments_within_atomic_spheres_μB": {"Ni": 1.76}}, "ground_state": {"method": "r²SCAN+U", "program": "dft", "energy_above_hull_meV_per_atom": 2, "band_gap_eV": 4.88, "magnetic_order": "antiferromagnetic"}, "run_times": {"this_property": ["HSE06 single point with band energies (20 atoms, 24 k-points, bands at 4 k-points, spin-polarised): 47 s on 16 vCPUs (AMD EPYC)."]}}